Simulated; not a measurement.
{"title": "A matched pair for the selective deposition of Si₃N₄: SiH₂I₂, with no inhibitor, on W(110) and on Si₃N₄", "precursor": "SiH₂I₂ [diiodosilane]", "series": ["Selective deposition: each precursor, with no inhibitor, on two surfaces. The first is bare W(110), and the second is amorphous Si₃N₄ with 4.3 NH₂ and 4.3 NH per nm²"], "method": "Plane-wave PAW DFT, on periodic slabs. Learned potentials quenched any glass and proposed the poses and paths, and r²SCAN+rVV10 refined the lowest, so it gives the structures, bond lengths and charges. The other functionals' energies are single points on those structures, with hybrids only where the slab has a gap. A lower pose or path may exist, and only a few sorts of first reaction were searched.", "known_errors": "Such calculations failed our test of whether they predict a measured selectivity. A kinetic rule, which we fixed beforehand, turned their energies into a call of growth on one surface, on the other, or with no selectivity. It was right for 22 of 50 published cases (44%), where always saying “no selectivity” is right for 25. Of the 25 selective cases it got 6 and had 3 backwards, and it called 9 of the other 25 selective. Where all the functionals agreed it was right for 19 of 38. On 24 further cases it got 11, as does that same guess. This tests the slabs, the energies and that rule together, and says nothing of any one energy's accuracy. The simpler comparisons of rates that are given here weren't tested themselves, and neither they nor the methods' agreement should be read as a forecast of whether or where a film grows. Each surface is one small, ideal patch, which is taken to stay as it is. A rate is that of the most reactive site that was found, however scarce, so a face with few such sites can seem as reactive as one with many. Steps, grain boundaries, dirt, later reactions, the precursor's decomposition in the gas and the growth of nuclei are left out, so a ratio of first steps' rates isn't a film's selectivity. This method's transition states missed our check against measurements: r²SCAN+rVV10 put 18 of 19, mostly of small molecules on silicon and metals, lower against the gas than experiments do, and was off by 0.38 eV on average (76% of their mean size, or 3.7 decades in a rate at 250 °C), and rev-vdW-DF2 by 0.30 eV (59%). A second check judged r²SCAN+rVV10's mean errors by pass marks that we fixed beforehand. Its measurements are mostly of small molecules, and its desorptions mostly of weakly bound ones, near 200 K. The 55 free-energy barriers to desorption from metals were 22% off, mostly too high, which passes, but is no better than guessing one value for all (rev-vdW-DF2 was 30% off, mostly too low, and misses). Without Au and Ag r²SCAN+rVV10's error is 32%, which would miss. The 31 on bare oxides and graphite were 18% off, which passes (rev-vdW-DF2 was 29% off, and misses). The 20 prefactors of desorption were 1.5 decades off, mostly too high, which only just passes, but is no better than guessing one value for all. The 16 free-energy barriers to a first reaction on metals were 26% off, mostly too low, which misses (rev-vdW-DF2 was 26% off, mostly too low, and misses). The 14 free-energy barriers to a layer's decomposition on metals were 51% off, mostly too high, which misses, and is no better than guessing one value for all (rev-vdW-DF2 was 50% off, and misses). The worst was four times too high, in a perfect layer that left its fragments no free site, and 3 more layers gave no value. The 10 chances that a precursor reacts at a collision were 4.2 decades off, too high in 8, which misses, and is no better than guessing one value for all (rev-vdW-DF2 was 4.0 decades off, too high in 8, and misses). About half of those references are our estimates from the dose that saturates a face, whereas the calculation is for its best site. The 12 chances that H₂ or CH₄ reacts at a collision with a metal were 1.6 decades off, too high in 12, which passes (rev-vdW-DF2 was 1.0 decades off, too high in 10, and passes). The 43 full layers' densities were 27% off, which misses. On metals the outcome was right for 42 of 43 molecules that react on heating, and 18 of 27 that leave whole, which misses. Another 5 of its slowest cases hadn't ended. No rate was checked for a precursor of Mo, Ru or Hf, on a native oxide, or for any precursor on a layer. The Si₃N₄ slab isn't in its lowest form. The values here count from the slab as it was prepared, unless they say otherwise.", "definitions": "Energies are electronic ones, in eV, with no zero-point term. A binding energy, a top and a reaction energy count from the surface and the molecule apart, and are negative where they lie lower. A reaction's top is its highest saddle, or what stands in for one, and its products may lie higher still. Its barrier is that top above the whole molecule's bound state, as it's given. No barrier was searched between that state and the gas or a path's start, so the desorption barrier is taken as the binding's size. A reaction's values are those of the site where its path was followed, and its product may lie lower at another. A table of the fastest reaction's rates takes each method's own fastest at each temperature. A star marks what is bound to the surface, and ·H a molecule or ligand that has taken up a hydrogen.", "rates": {"about": "Rates are by transition-state theory, from each named method's energies on r²SCAN+rVV10's structures, with a value for each temperature. The spread is the range of the methods' logarithms. rev-vdW-DF2 and optB88-vdW are close kin, so their agreement shows little. Gases are ideal, with their translation, rigid rotation, symmetry number and spin. Calculated vibrations are r²SCAN+rVV10's harmonic ones, of the whole molecule and of the surface's light atoms that it engages. A small imaginary one counts as real, and any under 50 cm⁻¹ is raised to that. Estimated vibrations come from a rule of ours, which turns a gas's rigid motions into soft vibrations and is fitted to calculated ones, so their prefactors are only typical ones. On 919 calculated states, most of them outside that fit, it misses the free energy's thermal part by 12% on average (about 13-fold in a rate at 280 °C), and by far more with bulky ligands, so it's shifted to match a like calculated state where there is one. Every site is taken to cover 0.2 nm², to match the calculated one, to ignore its neighbours and to trap each molecule that strikes it while it's empty. Desorption follows from that by detailed balance. “At once” marks a constant over kT/h, about 10¹³ s⁻¹, where this theory fails and no spread is given. A reaction's rate is how fast an unreacted site is converted for good, if that were its only reaction. A product can fall back until its by-product leaves, or until a further step uses it up, which is assumed to take a second. Only the time that a site spends unreacted is counted, so a rate can exceed that step's. A reaction with no barrier, whose product lies below the bound molecule, is taken straight from the gas, with no wait as that molecule, so its rate is an upper limit. The rate includes the wait for a molecule, so it can't exceed the collisions, and methods that all reach that limit may still differ on the barrier. Tunnelling, other conformers and a weakly bound molecule's free gliding are left out, so the spread isn't the whole error. These are single steps on an ideal face, and not rates of growth.", "celsius": [250, 400, 550], "pressures_Pa": {"precursor": 10}}, "surfaces": {"W(110)": {"is": "bare W(110)", "work_function_eV": {"r²SCAN+rVV10": 4.99}}, "Si₃N₄": {"is": "amorphous Si₃N₄ with 4.3 NH₂ and 4.3 NH per nm²", "note": "This is one patch of 1.2 nm² of one glass, whose sites differ from each other and from other patches'. Its top has tetrahedra that share an edge, which may be unusually reactive.", "slab's_band_edges_from_the_vacuum_eV": {"r²SCAN+rVV10": {"highest_filled": -4.53, "lowest_empty": -0.76}, "HSE06-D3(BJ)": {"highest_filled": -5.15, "lowest_empty": -0.75}}}}, "precursor_on_the_clean_surfaces": {"W(110)": {"cell": "1.13 nm², 64 atoms before the gas, 3×3 k-points and 510 eV", "doubts": ["Some of these results are doubtful; see the notes after them."], "whole_molecule": {"held_by": "4 bonds between its Si and the face's W, 2 bonds between its H and the face's W and 2 bonds between its I and the face's W", "shortest_distances_Å": {"its Si to the face's W": 2.47, "its H to the face's W": 1.85, "its I to the face's W": 2.98}, "its_most_stretched_bond": "Si–H, by 15%", "bader_charge_of_the_bound_molecule_e": -0.83, "binding_energy_eV": {"r²SCAN+rVV10": -3.79, "rev-vdW-DF2": -3.33, "optB88-vdW": -3.11, "spread": "0.68 eV (18%)"}, "vibrations": "calculated", "desorption": {"log10_prefactor_per_second_at_400_C": 17.3, "log10_rate_constant_per_second": {"r²SCAN+rVV10": [-18.5, -10.5, -5.5], "rev-vdW-DF2": [-14.1, -7.1, -2.7], "optB88-vdW": [-12.0, -5.4, -1.3], "spread": [6.5, 5.1, 4.2]}}}, "fastest_reaction_by_r²SCAN+rVV10_at_400_C": {"equation": "SiH₂I₂ → SiHI* + H* + I*, in which further bonds part too", "doubts": ["Some of these results are doubtful; see the notes after them."], "sort": "scission of its Si–I bond", "bader_charge_of_the_gas's_atoms_at_its_end_e": -1.44, "reaction_energy_eV": {"r²SCAN+rVV10": -5.45, "rev-vdW-DF2": -4.8, "optB88-vdW": -4.55, "spread": "0.90 eV (17%)"}, "vibrations": "calculated", "notes_on_the_results": {"doubts": ["No barrier was found on the path to its product, so its rate is an upper limit.", "Bonds other than its own changed too, and the energies include that."]}}, "log10_rate_of_the_fastest_reaction_per_site_per_second": {"r²SCAN+rVV10": [4.1, 4.1, 4.0], "rev-vdW-DF2": [4.1, 4.1, 4.0], "optB88-vdW": [4.1, 4.1, 4.0], "spread": [0.0, 0.0, 0.0]}, "notes_on_the_results": {"doubts": ["The search for poses also met a reacted state (SiH₂I₂ → SiH* + H* + I* + I*) at about -6.7 eV in r²SCAN+rVV10, below the bound molecule and every product on the surface that is given. No path to it is given, so the molecule may be held more firmly than these values and rates suggest."]}}, "Si₃N₄": {"cell": "1.16 nm², 105 atoms before the gas, 1×1 k-points and 510 eV", "doubts": ["Some of these results are doubtful; see the notes after them."], "whole_molecule": {"held_by": "1 bond between its Si and the face's N and 1 hydrogen bond between its I and the face's H", "shortest_distances_Å": {"its Si to the face's N": 1.88, "its I to the face's H": 2.7}, "its_most_stretched_bond": "Si–I, by 21%", "bader_charge_of_the_bound_molecule_e": -0.01, "binding_energy_eV": {"r²SCAN+rVV10": -1.04, "rev-vdW-DF2": -0.92, "optB88-vdW": -1.05, "HSE06-D3(BJ)": -1.35, "ωB97M-V": -1.14, "spread": "0.43 eV (41%)"}, "vibrations": "calculated", "desorption": {"log10_prefactor_per_second_at_400_C": 17.5, "log10_rate_constant_per_second": {"r²SCAN+rVV10": [9.0, 10.9, 12.1], "rev-vdW-DF2": [10.1, 11.8, 12.8], "optB88-vdW": [8.9, 10.8, 12.0], "HSE06-D3(BJ)": [6.0, 8.6, 10.2], "ωB97M-V": [8.1, 10.2, 11.5], "spread": [4.1, 3.2, 2.6]}}}, "fastest_reaction_by_r²SCAN+rVV10_at_400_C": {"equation": "N–H* + SiH₂I₂ → N–SiH₂I* + HI", "sort": "exchange of its I with the face's N–H", "lengths_at_its_top_Å": {"N–H, parting": 1.03, "Si–I, parting": 2.7, "Si–N, forming": 1.93}, "barrier_eV": {"r²SCAN+rVV10": 0.44, "rev-vdW-DF2": 0.4, "optB88-vdW": 0.4, "HSE06-D3(BJ)": 0.44, "ωB97M-V": 0.51, "spread": "0.11 eV (25%)"}, "top_eV": {"r²SCAN+rVV10": -0.6, "rev-vdW-DF2": -0.53, "optB88-vdW": -0.66, "HSE06-D3(BJ)": -0.91, "ωB97M-V": -0.63, "spread": "0.38 eV (63%)"}, "reaction_energy_with_the_by_product_in_the_gas_eV": {"r²SCAN+rVV10": -0.27, "rev-vdW-DF2": -0.25, "optB88-vdW": -0.37, "HSE06-D3(BJ)": -0.43, "ωB97M-V": -0.4, "spread": "0.18 eV (67%)"}, "desorption_barrier_of_the_by_product_eV": {"r²SCAN+rVV10": 1.24, "rev-vdW-DF2": 1.13, "optB88-vdW": 1.15, "HSE06-D3(BJ)": 1.42, "ωB97M-V": 1.12, "spread": "0.30 eV (24%)"}, "vibrations": "calculated", "log10_prefactor_per_second_at_400_C": 11.6, "notes_on_the_results": {"doubts": ["At its path's end the HI has given its proton to another atom, so its desorption energy includes its forming again."]}}, "log10_rate_of_the_fastest_reaction_per_site_per_second": {"r²SCAN+rVV10": [2.6, 1.5, 0.9], "rev-vdW-DF2": [1.9, 1.0, 0.5], "optB88-vdW": [3.1, 2.0, 1.3], "HSE06-D3(BJ)": [4.1, 3.7, 2.8], "ωB97M-V": [2.9, 1.8, 1.1], "spread": [2.2, 2.7, 2.3]}, "other_reactions": [{"equation": "SiH₂I₂ → SiH₂I* + I*", "r²SCAN+rVV10": {"top_eV": -0.12, "reaction_energy_eV": -1.03}, "notes_on_the_results": {"doubts": ["At 400 °C its product mostly falls back."]}}], "notes_on_the_results": {"doubts": ["The bound molecule has a bond far longer than in the gas (Si–I, by 21%), so it's only loosely called whole."]}}}, "comparison": {"about": "These are calculated steps on ideal slabs, and no forecast of whether or where a film grows, even where the methods agree. A rule that we built on such steps called 22 of 50 published cases of selective deposition rightly (44%), where always saying “no selectivity” gets 25. What follows comes from the same states as the rates above. The precursor's uptake is how often an empty site gains it for at least a second. Where the bound molecule stays that long, every collision is assumed to count, less any that a calculated saddle before that state turns back. Otherwise it's the collisions times the chance of its likeliest reaction that leaves its central atom there. It has a range where a product can fall back or carry that atom off, or where the whole molecule, if it ignored its neighbours, would fill most sites but leaves within a second, as the further step that uses that state up takes a second or no time. Where r²SCAN+rVV10 has a by-product leave within that second, its calculated exit is the further step, and gives no range.", "log10_of_the_precursor's_uptake_on_W(110)_over_that_on_Si₃N₄": {"r²SCAN+rVV10": [1.6, 2.5, 3.1], "rev-vdW-DF2": [2.2, 3.1, 3.5], "optB88-vdW": [1.0, 2.1, 2.7], "spread": [1.2, 1.0, 0.8]}, "at_400_C": "By r²SCAN+rVV10, on W(110) the precursor binds by 3.8 eV and stays, and is assumed to be taken up at every collision, which is an upper limit, as any barrier on its way in is left out. On Si₃N₄ the precursor is taken up by reacting (N–H* + SiH₂I₂ → N–SiH₂I* + HI), at about 10^2 s⁻¹. Its calculated uptake is at least tenfold faster on W(110) by all 3 methods. It's over 1 s⁻¹ on both by all 3 methods."}, "run_times": {"about": "Measured hours of all the calculations that this pair draws on, most of which other records share. A card is a GPU.", "programs": ["dft", "dft", "PET-MAD-S 1.6.0", "simple-dftd3 1.7"], "r²SCAN+rVV10": {"core_hours": 155.46}, "rev-vdW-DF2": {"core_hours": 8.13}, "optB88-vdW": {"core_hours": 12.93}, "HSE06-D3(BJ)": {"core_hours": 17.86}, "ωB97M-V": {"core_hours": 58.23, "card_hours": 0.01}, "searches, and other runs": {"core_hours": 84.2, "card_hours": 0.07}}}